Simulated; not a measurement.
{"formula": "Ti6ZnSb2", "space_group": "P-62m", "property": "Mössbauer parameters", "of": {"nucleus": "121Sb"}, "method": {"name": "r²SCAN", "program": "dft", "known_error": "In our tests its isomer shifts missed 16 measured ones by 0.5 mm/s on average, and its quadrupole couplings missed 83 measured ones of various elements, three of them Sb's, by 10% in the median."}, "notes": ["The parameters are for atoms at rest. Velocities are for the γ ray of 37.13 keV. The coupling is eQVzz, for the ground level's tabulated quadrupole moment Q of −543 mb (Stone, IAEA, INDC(NDS)-0833, 2021).", "The isomer shift is against InSb, from the density at the nucleus by a straight line that is fitted to the measured shifts of 16 sites. In our tests that line put InSb itself at +0.47 mm/s, and not at zero. How well it ranks similar crystals hasn't been tested.", "Spin–orbit coupling is left out, which can move the gradients at and beside Sb. In our tests it moved some heavy elements' by next to nothing, and Bi's in Bi₂Se₃ by over half."], "values": {"sites": {"Sb": {"isomer_shift_mm_per_s": 2.14, "quadrupole_coupling_mm_per_s": -3.0, "Vzz_1e21_V_per_m2": 6.84, "asymmetry": 0, "Vzz_axis": "along c"}}}, "structure": {"cell": {"a": 7.164, "c": 3.636}, "sites": [["Ti", "3f", 0.3969, 0, 0], ["Ti", "3g", 0.7592, 0, 0.5], ["Zn", "1a", 0, 0, 0], ["Sb", "2d", "1/3", "2/3", 0.5]], "relaxed_in": "r²SCAN", "starting_structure": "a calculated one from the Open Quantum Materials Database"}, "ground_state": {"method": "r²SCAN", "program": "dft", "energy_above_hull_meV_per_atom": 34, "magnetic_order": "none"}, "notes_on_the_results": {"notes": ["By Löwdin's projections, Sb's valence shell holds 1.54 s and 3.94 p electrons, of which the p orbital along the axis of Vzz holds 1.26 electrons, and the two across it 1.34 each on average. These counts move charge from anions to cations, so they compare only between sites with like neighbours, and to about 0.03 electron. In our tests an imbalance of under 0.2 electron followed the gradient poorly. In a few test crystals an s electron was worth about −19 mm/s of shift, and a p electron +1."]}, "run_times": {"this_property": ["r²SCAN single point with electric field gradients (9 atoms, 3,312 k-points): 20 s on 16 vCPUs (AMD EPYC).", "r²SCAN single point with electric field gradients (9 atoms, 1,458 k-points): 44 s on 4 vCPUs (AMD EPYC).", "r²SCAN single point (9 atoms, 686 k-points): 33 s on 4 vCPUs (AMD EPYC).", "Together these used 10 vCPU-minutes."]}}